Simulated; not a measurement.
{"formula": "FeIrSb6", "space_group": "C2/m", "property": "Mössbauer parameters", "of": {"nucleus": "193Ir"}, "method": {"name": "r²SCAN+rVV10", "program": "dft", "known_error": "These runs use the DFT code's usual PAW data, as the ground state did."}, "notes": ["The hyperfine field rests on the calculated magnetic order, leaves out its orbital and dipolar parts, which can be as large, and isn't given as a value. It has hardly been tested at this nucleus, and may be several times off.", "Spin–orbit coupling is left out, which can move the gradients at and beside Ir and Sb. In our tests it moved some heavy elements' by next to nothing, and Bi's in Bi₂Se₃ by over half.", "The gradients are those of the magnetic state, whose order, uneven filling of the orbitals or slight distortion can give a site a gradient or an asymmetry that the structure's symmetry forbids.", "The remaining notes are on the crystal's structure and ground state.", "r²SCAN puts the magnetic metals Cr, Fe and Co too low in energy beside many of their compounds, so one that has been made can seem unstable, most of all where that element is among its competing phases.", "r²SCAN+rVV10 can give a metal moments that are too large, or that the real one lacks, and can choose the wrong order."], "caution": "The crystal's structure or ground state is in some doubt; see the notes after the results.", "values": {"sites": {"Ir": {"isomer_shift_mm_per_s": -0.35, "quadrupole_splitting_mm_per_s": -0.31, "Vzz_1e21_V_per_m2": -1.89, "asymmetry": 0.58, "Vzz_axis": "at 30° to its shortest bond (to Sb)", "contact_hyperfine_field_T": null}}}, "structure": {"cell": {"a": 13.081, "b": 9.226, "c": 9.222, "beta": 135.16}, "sites": [["Fe", "4e", 0.25, 0.25, 0], ["Ir", "4f", 0.25, 0.25, 0.5], ["Sb", "4i", 0.1511, 0, 0.3131], ["Sb", "4i", 0.1594, 0, 0.999], ["Sb", "8j", 0.0038, 0.3387, 0.6595], ["Sb", "8j", 0.1613, 0.3446, 0.1566]], "relaxed_in": "r²SCAN+rVV10", "starting_structure": "a calculated one from the Alexandria database"}, "ground_state": {"method": "r²SCAN+rVV10", "program": "dft", "energy_above_hull_meV_per_atom": 26, "magnetic_order": "antiferromagnetic"}, "notes_on_the_results": {"notes": ["The parameters are for atoms at rest. Velocities are for the γ ray of 73 keV. The splitting has the sign of eQVzz, for the ground level's tabulated quadrupole moment Q of +751 mb (Stone, IAEA, INDC(NDS)-0833, 2021).", "At Ir the calculation gives a contact hyperfine field of size 0.2 T.", "By Löwdin's projections in the DFT code, Ir's d orbitals hold 8.17 electrons, and dxy + dx²−y² − (dxz + dyz)/2 − dz² is −0.02, with z along the axis of Vzz. These counts move charge from anions to cations, so they compare only between sites with like neighbours, and to about 0.03 electron. A positive imbalance makes Vzz more positive, but uneven p orbitals, which aren't counted, often outweigh it.", "The isomer shift is against Ir metal, from the density at the nucleus by a straight line that is fitted to the measured shifts of 7 sites. So few sites make the known error itself unsure, and five of them are complex ions, which we calculated in salts of our own choice.", "The remaining notes are on the crystal's structure and ground state.", "The ground state's bands, in r²SCAN+rVV10, touch or overlap only slightly, and that functional can close a real gap."]}, "run_times": {"this_property": ["r²SCAN+rVV10 single point with electric field gradients (32 atoms, 128 k-points, spin-polarised): 4.1 min on 16 vCPUs (Intel Xeon).", "r²SCAN+rVV10 single point with electric field gradients on a coarser k-mesh as a check (32 atoms, 90 k-points, spin-polarised): 2.8 min on 16 vCPUs (Intel Xeon).", "r²SCAN+rVV10 single point (32 atoms, 128 k-points, spin-polarised): 5.5 min on 16 vCPUs (AMD EPYC).", "Together these used 3.3 vCPU-hours."]}}